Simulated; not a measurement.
{"formula": "Ag2SO3", "space_group": "P2_1/c", "property": "large polarons", "method": {"name": "r²SCAN, by Fröhlich's model and Feynman's solution of it, from the band masses, the Born charges and the vibrations at Γ", "program": "dft", "known_error": "In our tests on six simple semiconductors and halides, the electrons' coupling lay within 20% of the value that follows from measurements in five (listed by Devreese, arXiv:cond-mat/0004497) and was half of it in CuCl (whose measured phonon we took from memory), and holes, edges of d or f bands and compounds of Pb, Bi or Po weren't tested."}, "notes": ["Masses are in electron masses, at the polar phonons' energy from each band edge, and α is the Fröhlich coupling. The model leaves out short-range forces, which can trap a carrier whatever its α.", "Here k is in the reciprocal vectors of the cell that is given.", "The remaining notes are on the crystal's structure and ground state.", "r²SCAN puts Cu's and Ag's filled d levels too high, so such a compound's gap is typically 0.8 to 1.5 eV too narrow, and can close."], "structure": {"cell": {"a": 4.603, "b": 8.01, "c": 10.276, "beta": 111.88}, "sites": [["Ag", "4e", 0.069, 0.0217, 0.2027], ["Ag", "4e", 0.3652, 0.1129, 0.5641], ["S", "4e", 0.313, 0.7076, 0.6201], ["O", "4e", 0.1644, 0.6238, 0.1281], ["O", "4e", 0.3086, 0.6944, 0.4721], ["O", "4e", 0.3462, 0.2196, 0.784]], "relaxed_in": "r²SCAN", "starting_structure": "a measured one from the Crystallography Open Database"}, "values": {"electron_frohlich_coupling": 4.32, "electron_polaron_binding_meV": 133, "electron_polaron_mass_m_e": 6.4, "hole_frohlich_coupling": 4.07, "hole_polaron_binding_meV": 125, "hole_polaron_mass_m_e": 4.7, "mean_longitudinal_polar_phonon_meV": 29}, "ground_state": {"method": "r²SCAN", "program": "dft", "energy_above_hull_meV_per_atom": 97, "magnetic_order": "none"}, "notes_on_the_results": {"notes": ["ε∞ is 4.25 and ε₀ is 9.51, and 1/ε∞ − 1/ε₀, as a mean over directions, is 0.130. The longitudinal polar modes that screen most lie between 12 and 122 meV. One mean stands for them only roughly.", "Electrons, at a point near k = (0.19, 0.09, 0.02): the conductivity mass is 1.8, and α uses ⟨√m⟩² = 2.0. Summed over the polar modes, α is 4.32, and with a mean phonon of 29 meV the length √(ħ/2mω) is 8.1 Å. The polaron is bound by 133 meV, and its mass is 6.4. With the band's anisotropy, the coupling adds to the polaron's mass, to first order, as α = 5.30 would in a round band. By direction and band, the masses run from about 0.77 to 5.4 or more, so one mass stands for them only roughly.", "Holes, at a point near k = (0.21, 0, −0.17): the conductivity mass is 1.7, and α uses ⟨√m⟩² = 1.7. Summed over the polar modes, α is 4.07, and with a mean phonon of 29 meV the length √(ħ/2mω) is 8.8 Å. The polaron is bound by 125 meV, and its mass is 4.7.", "Each band within 0.12 eV of an edge is calculated out to 0.4 Å⁻¹ from it, and interpolated smoothly between the calculated directions. The conductivity mass is from the carriers' mean squared speed in those bands, by Boltzmann's weights. Their kT is set to two fifths of the phonons' energy, so that a parabolic band's current would be carried at that energy.", "For the coupling and the range of masses, a band is taken as a parabola in each direction, which understates α and the polaron's mass where it flattens further out. Where it doesn't reach the phonons' energy, the parabola is fitted where it comes nearest to that, and is rough. In the coupling, a split-off band counts by its Boltzmann factor at 300 K, or is left out if it's over 0.04 eV away and flat in some direction. A polaron's mass is the conductivity mass times the factor that Feynman's whole solution gives for the ellipsoid that best fits its band."]}, "run_times": {"this_property": ["r²SCAN DFPT Γ-point phonons, permittivity and Born charges with their ground state (24 atoms, 54 k-points, further k-points of its own for the field's response): 6 s on one H100 GPU.", "r²SCAN single point with band energies, 2 runs (24 atoms, 36 k-points): 21 s (bands at 197 k-points) and 56 s (bands at 393 k-points) on 16 vCPUs.", "r²SCAN single point with band energies, 2 runs (24 atoms, 36 k-points, bands at 1 k-point): 21 to 29 s each on 4 vCPUs (Intel Xeon).", "Together these used 24 vCPU-minutes and 6 s of an H100."]}}